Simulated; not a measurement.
{"formula": "HfMo2", "space_group": "Fd-3m", "property": "a structure, formation energy and energy above competing phases from up to four learned potentials", "method": {"name": "a look by learned potentials, starting from the crystal as relaxed in r²SCAN", "program": "UPET 0.3.1; MACE 0.3.16; ASE 3.30", "run_in": "the learned potential PET-MAD", "as_run": ["Learned potentials relaxed the crystal again, with its symmetry kept, so the structure and all values here come from their relaxations and not from DFT's. They give no moments and no gap. This is PET-MAD's structure."], "in_general": "Up to four learned potentials, and not DFT, relax the crystal, its elements and its likeliest competing phases: PET-MAD 1.6 and PET-OMATPES, which learned r²SCAN, and PET-OMat and MACE-MPA-0, which learned PBE. The first that suits it gives the values. None has dispersion or tells magnetic orders apart. For nine in ten dense, nonmagnetic crystals, volume was within 1% of r²SCAN's, and energy above competing phases within 25 meV per atom. ASE relaxes each structure, and our own scripts compare their energies. A gas is taken as a solid, with a fixed correction to r²SCAN's gas in the potentials that learned that functional."}, "notes": ["potential | learned from | space group | volume (Å³ per atom) | formation energy (eV per atom) | height above the lowest mixture (meV per atom) | height above the formula's lowest other listed structure (meV per atom)", "Fixed settings of the potentials' relaxations of a crystal and its competing phases, unless a run says otherwise: BFGS moves the atoms and the cell together, in steps of up to 0.15 Å, until the forces are under 0.003 eV/Å or ten energies in a row lie within 0.04 meV per atom. It stops after 300 steps, or fewer in a cell of over 20 atoms, and has then settled only if its energy moved by under 2 meV per atom in the last fifth of those steps."], "structure": {"origin_choice": 2, "cell": {"a": 7.551}, "sites": [["Hf", "8a", 0.125, 0.125, 0.125], ["Mo", "16d", 0.5, 0.5, 0.5]], "relaxed_in": "r²SCAN", "starting_structure": "a measured one from the Crystallography Open Database"}, "values": {"volume_in_a_learned_potential_at_its_own_relaxed_structure_in_Å³_per_atom": 17.83, "formation_energy_in_a_learned_potential_at_its_own_relaxed_structures_in_eV_per_atom": -0.163, "energy_above_competing_phases_in_a_learned_potential_at_its_own_relaxed_structures_in_meV_per_atom": -89}, "notes_on_the_results": {"notes": ["Learned potentials relaxed the crystal again, with its symmetry kept, so the structure and all values here come from their relaxations and not from DFT's. They give no moments and no gap. This is PET-MAD's structure.", "Relaxed HfMo₂: space group Fd-3m, 6 atoms in the primitive cell, 17.83 Å³ per atom, 11.50 g/cm³", "{\"group\": \"Fd-3m\", \"origin\": 2, \"cell\": {\"a\": 7.536}, \"sites\": [[\"Hf\", \"8a\", 0.125, 0.125, 0.125], [\"Mo\", \"16d\", 0.5, 0.5, 0.5]]}", "Neighbours: Hf has 12 Mo at 3.12 Å and 4 Hf at 3.26 Å. Mo has 6 Mo at 2.66 Å and 6 Hf at 3.12 Å [icosahedron].", "PET-MAD | r²SCAN | Fd-3m | 17.83 | −0.163 | −89 | −10", "PET-OMATPES | r²SCAN | Fd-3m | 17.94 | −0.172 | −112 | −15", "PET-OMat | PBE | Fd-3m | 18.05 | −0.161 | −110 | −1", "MACE-MPA-0 | PBE | Fd-3m | 17.92 | −0.177 | −106 | −15", "Each potential's energies are on its own scale. It relaxed the elements too, and the listed phases that were likeliest to compete: one compound of another formula and 2 other structures of this formula. In PET-MAD the energy above these competing phases is −89 meV per atom, which is the height above the mixture.", "In each potential, the lowest mixture is 89% HfMo₃ (structure by analogy, space group Immm) and 11% elemental Hf (space group P6_3/mmc), by atoms. In each potential, the formula's lowest other listed structure is HfMo₂ (from the Materials Project, space group P6_3/mmc).", "Relaxing the crystal took 2 steps in PET-MAD, 2 steps in PET-OMATPES (from PET-MAD's result), 2 steps in PET-OMat and 2 steps in MACE-MPA-0."]}, "run_times": {"this_calculation": ["The learned potentials MACE-MPA-0, PET-MAD, PET-OMat and PET-OMATPES, relaxation in each, 8 runs: from 21 s (6 atoms) to 37 s (12 atoms) on 4 vCPUs (AMD EPYC), summing to 3.9 min."]}}